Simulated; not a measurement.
{"formula": "FeCH3PO3·H2O", "space_group": "P2_1", "property": "Bader charges", "method": {"name": "r²SCAN+rVV10, with Bader's analysis of the density", "program": "our DFT code", "known_error": "In our tests on over 100 crystals, our DFT code's and VASP's mean charges of an element differed by 0.01 e in the median, and by about 0.3 e at most, in perchlorates, where our DFT code's match a calculation with all the electrons."}, "notes": ["Sites are numbered by element in the order of the structure's list, and are given only where an element's atoms differ by 0.05 e or more.", "A Bader charge is not an oxidation state: in a salt it's usually smaller, and in an alloy it also counts how the atoms share the space.", "Our own script averages the atoms' charges, and gives any maximum of the density on a bond between two like atoms of a non-metal or metalloid to those atoms.", "The remaining notes are on the crystal's structure and ground state.", "Without a U, the gap in r²SCAN+rVV10 of a compound with moments on an open d shell can be several times too narrow.", "r²SCAN+rVV10 can choose the wrong magnetic order, or give one to a crystal that really has none."], "caution": "The crystal's structure or ground state is in some doubt; see the notes after the results.", "structure": {"cell": {"a": 5.662, "b": 4.751, "c": 8.596, "beta": 90.47}, "sites": [["Fe", "2a", 0.2458, 0, 0.4737], ["H", "2a", 0.0804, 0.4263, 0.9465], ["H", "2a", 0.0866, 0.3939, 0.2861], ["H", "2a", 0.2536, 0.1203, 0.9115], ["H", "2a", 0.3571, 0.4511, 0.2976], ["H", "2a", 0.3925, 0.444, 0.9623], ["C", "2a", 0.2458, 0.3485, 0.8986], ["P", "2a", 0.2614, 0.4364, 0.697], ["O", "2a", 0.0533, 0.287, 0.6106], ["O", "2a", 0.2401, 0.3025, 0.2835], ["O", "2a", 0.2543, 0.7526, 0.6782], ["O", "2a", 0.4868, 0.2978, 0.6288]], "relaxed_in": "r²SCAN+rVV10", "starting_structure": "a calculated one from the Materials Project"}, "values": {"mean_charges_e": {"Fe": 1.49, "H": 0.28, "C": -0.74, "P": 3.67, "O": -1.46}, "charges_of_unlike_sites_e": {"H1": 0.05, "H2": 0.62, "H3": 0.06, "H4": 0.63, "H5": 0.06, "O1": -1.53, "O2": -1.24, "O3": -1.54, "O4": -1.53}, "mean_basin_volumes_Å3": {"Fe": 9.8, "H": 5.1, "C": 12.9, "P": 3.4, "O": 15.2}}, "ground_state": {"method": "r²SCAN+rVV10", "program": "our DFT code", "energy_above_hull_meV_per_atom": 44, "magnetic_order": "antiferromagnetic"}, "notes_on_the_results": {"notes": ["The basins leave out 3% of the cell, where the density is under 0.001 electrons per bohr³.", "The remaining notes are on the crystal's structure and ground state.", "The crystal's relaxation began in space group Pc with 24 atoms in the primitive cell, and didn't keep that symmetry."]}, "run_times": {"this_property": ["Our DFT code, r²SCAN+rVV10 single point with Bader charges (48 atoms, 96 k-points, spin-polarised): 4.2 min on 16 vCPUs (AMD EPYC)."]}}